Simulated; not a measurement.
{"formula": "Sc6As5Te", "space_group": "C2/m", "property": "plasma frequency and Fermi velocity", "method": {"name": "r²SCAN", "program": "The DFT code and BoltzTraP2 26.3.1", "known_error": "In our tests on 28 metals, its plasma frequencies missed the measured ones by 13% in the median and were mostly too high, most of all in the magnets Fe and FeSn, at 1.7 and 2.6 times the measured."}, "notes": ["BoltzTraP2 interpolated the bands from 654 irreducible k-points. The sums over the Fermi surface are at 300 K, without spin–orbit coupling. The plasma frequency is Drude's, unscreened. All electrons are taken to have one mean free path λ, which isn't calculated. Correlations that make electrons heavier are left out."], "values": {"plasma_frequency_eV": 3.17, "rms_fermi_velocity_1e5_m_per_s": 6.44, "resistivity_times_mean_free_path_1e-16_ohm_m2": 32.0, "lowest_plasma_frequency_eV": 3.11, "highest_plasma_frequency_eV": 3.25, "resistivity_times_mean_free_path_along_best_axis_1e-16_ohm_m2": 30.3, "resistivity_times_mean_free_path_along_worst_axis_1e-16_ohm_m2": 33.4}, "structure": {"cell": {"a": 6.796, "b": 11.75, "c": 6.787, "beta": 109.54}, "sites": [["Sc", "4i", 0.2351, 0, 0.7575], ["Sc", "8j", 0.2376, 0.1755, 0.2404], ["As", "2a", 0, 0, 0], ["As", "4g", 0, 0.3384, 0], ["As", "4h", 0, 0.1674, 0.5], ["Te", "2d", 0, 0.5, 0.5]], "relaxed_in": "r²SCAN", "starting_structure": "a calculated one from the Alexandria database"}, "ground_state": {"method": "r²SCAN", "program": "dft", "energy_above_hull_meV_per_atom": 14, "magnetic_order": "none"}, "notes_on_the_results": {"notes": ["The plasma frequency is 3.25 eV at 8° from the normal to the bc plane, 3.14 along b and 3.11 at 8° from c, with a root mean square of 3.17.", "The resistivity times λ is 30.3 × 10⁻¹⁶ Ω m² at 3° from the normal to the bc plane, 32.4 along b and 33.4 at 3° from c, with a harmonic mean of 32.0."]}, "run_times": {"this_property": ["r²SCAN single point with band energies, 5 runs (12 atoms, 192 k-points): from 12 s (bands at 86 k-points) to 34 s (bands at 654 k-points) on 16 vCPUs (AMD EPYC), summing to 1.9 min.", "BoltzTraP2, band interpolation and Boltzmann transport, 3 runs (12 atoms, 6 bands): from 5 s (86 irreducible k-points) to 6 s (222 irreducible k-points) on 4 vCPUs (Intel Xeon), summing to 16 s.", "Together these used 31 vCPU-minutes."]}}